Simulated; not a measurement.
{"material": "amorphous SiO₂/largely crystalline HfO₂ with an oxide layer of 75% Be and 25% Y", "family": "dipole layers between amorphous silica and largely crystalline hafnia", "design": {"dopant": "Be", "codopant": "Y", "share": 25}, "added_cations_1e14_per_cm2": {"Be": 5.44, "Y": 1.81}, "method": "Learned potentials made this structure. NEP89 quenched the two films, and PET-MAD relaxed them, and then, with every mass set to 25 u, melted the middle of the stack at 5000 K, held it at 3200 K for 4.5 ps, cooled it to 1400 K in 9 ps and then to 100 K, and relaxed it. r²SCAN at 500 eV (PAW, Γ point, dipole correction) then relaxed it for up to 12 steps, towards 0.12 eV/Å. Atoms tagged 0 stayed where the potentials put them, and those tagged 2 moved as one body. The undoped stacks' and crystalline oxides' values were calculated beforehand in the DFT code, with the same PAW files. A threshold shift is the vacuum step of a blank, which is the same stack with a layer of HfO₂, less this stack's.", "check_against_measurements": "This method missed its check: for six elements, differences between mean shifts were 0.32 V off, where 0.25 was allowed and predicting no change gives 0.44. That supports a large change's direction, and not its size. The other quantities are unchecked. No measured shift was compared for Be. Measured with Y alone, in other stacks: −0.14 V for 0.1 nm of its oxide, and −0.22 V for 0.7 nm (Zheng et al., IEEE Transactions on Electron Devices, 2022).", "limits": "There is no silicon channel, gate metal or fixed charge, and the layer was put at the interface by hand. The potentials have no explicit long-range electrostatics. PET-MAD's energies favour large dipoles more than r²SCAN's do, so it probably exaggerates differences between layers. The slab's free faces can set its gap. The melt's height is fixed by an assumed volume for each oxide, which the added thickness mostly repeats.", "note": "This is one small glass. Its step scatters from glass to glass by 0.6 to 1.2 V, depending on the layer, so only the mean of many is a prediction. A state's shares are as the DFT code divides it among the atoms, and another division would give other shares.", "zero_of_the_shifts": "The blank only adds HfO₂ to HfO₂, which should shift nothing, yet its vacuum step lies 0.26 ± 0.05 V from that of the stack with no layer, for an unknown cause. So the zero of these shifts is unsure by about that much, and those from the blank were mostly more negative than the measured ones. This layer's mean shift is negative from the blank and positive from the stack with no layer, so the calculation doesn't show which way it moves a threshold.", "threshold_shift_of_all_cells_V": {"mean": -0.084, "standard_error": 0.073, "cells": 128, "mean_from_the_stack_with_no_layer": 0.18}, "r2SCAN": {"vacuum_step_hafnia_less_silica_eV": -1.929, "slab_gap_eV": 3.547, "highest_filled_state_shares": {"O": 0.95, "Si": 0.03, "Hf": 0.0, "Be": 0.0, "Y": 0.02}, "lowest_empty_state_shares": {"O": 0.4, "Si": 0.0, "Hf": 0.59, "Be": 0.01, "Y": 0.0}, "threshold_shift_V": 0.577, "largest_force_left_eV_per_angstrom": 0.351, "dopants": {"Be": {"effective_coordination_number": 3.29, "oxygen_bond_angstrom": 1.59, "share_of_its_oxygens_on_Si": 0.11, "share_of_its_oxygens_on_Hf": 0.94}, "Y": {"effective_coordination_number": 4.35, "oxygen_bond_angstrom": 2.202, "share_of_its_oxygens_on_Si": 0.44, "share_of_its_oxygens_on_Hf": 0.67}}, "Si_O_Si_bridges": 43, "oxygens_on_one_Si": 10, "O_O_bonds": 0}, "structure_from_the_learned_potentials": {"cell_angstrom": [10.5, 10.5, 28.0], "elements": "O O O O Si O O Si O Si O Si O O O O O Si Si O O Si Si Si O Si O O O Si O O O Si Si O O O Si O Si O O Si O Si O O Si O O O O O Si O O O O O O Si O Si Si O O O Si O O Si O O Hf O O O O O Hf O Hf Hf O O O Hf Hf O Hf Hf O O Hf Hf O O O O O O O O O Hf O O Hf Hf O O O O O O O Hf O O O Hf Hf Hf O Hf Hf O O O Hf O O O Hf O O O Hf O Hf O Hf O Be Be Be Be O O Y Be Be O O Y O O O O O", "tags": "11101010110011101010101001111111010100000111000000000001100111001111000111221212221211212222211111112212122121221211212111211122221221122111212211111111111111111", "positions_angstrom": [[4.366, 4.616, 11.865], [8.086, 8.205, 9.965], [1.551, 2.615, 12.071], [5.884, 2.443, 5.6], [2.564, 1.401, 11.676], [0.564, 1.267, 5.515], [8.197, 3.166, 13.914], [8.22, 1.629, 8.4], [8.653, 5.862, 9.253], [3.57, 5.409, 10.707], [4.979, 0.571, 7.366], [3.121, 4.092, 7.783], [9.622, 1.548, 12.359], [0.563, 9.441, 9.872], [1.425, 8.034, 11.993], [8.508, 2.124, 5.36], [9.583, 9.201, 11.969], [9.2, 8.319, 5.977], [1.524, 8.432, 9.054], [8.0, 7.351, 5.371], [5.691, 1.001, 9.921], [5.835, 0.018, 8.618], [8.81, 7.891, 11.394], [1.862, 1.843, 8.877], [3.276, 1.653, 5.731], [4.323, 7.905, 9.134], [8.209, 1.904, 9.969], [3.338, 4.752, 9.251], [2.094, 5.564, 11.426], [4.417, 4.689, 13.504], [9.868, 3.917, 11.292], [1.155, 6.945, 9.564], [7.012, 6.582, 7.648], [0.996, 6.682, 11.145], [3.934, 6.487, 6.27], [3.04, 8.834, 9.452], [9.583, 1.3, 7.597], [5.411, 6.386, 5.576], [4.66, 1.943, 6.55], [0.157, 7.94, 5.328], [6.974, 6.236, 6.047], [1.585, 0.1, 12.004], [2.953, 1.558, 10.066], [0.073, 2.509, 11.353], [1.915, 0.639, 7.786], [9.534, 1.0, 5.993], [1.792, 3.168, 7.915], [2.84, 7.321, 5.411], [8.152, 7.243, 8.608], [7.395, 0.229, 8.212], [2.162, 9.77, 5.525], [4.149, 7.168, 7.712], [7.429, 4.682, 5.729], [3.195, 5.057, 6.495], [1.643, 8.293, 5.908], [6.937, 1.533, 12.206], [4.402, 6.801, 10.34], [9.048, 9.944, 5.726], [7.467, 2.858, 7.642], [9.898, 6.631, 11.462], [6.437, 3.6, 10.628], [8.222, 1.676, 13.193], [4.41, 3.12, 7.639], [1.981, 0.748, 6.14], [6.694, 2.042, 10.682], [0.484, 1.93, 9.839], [5.545, 8.965, 8.985], [3.781, 0.737, 18.67], [7.337, 3.072, 6.034], [9.196, 7.953, 7.58], [1.437, 8.235, 7.505], [0.658, 9.421, 11.509], [6.176, 3.716, 16.795], [4.016, 5.982, 18.809], [2.219, 0.61, 22.244], [0.467, 7.008, 22.668], [2.273, 3.161, 17.036], [2.223, 9.856, 20.66], [7.705, 7.138, 12.336], [5.72, 9.864, 20.656], [9.218, 0.611, 22.242], [5.72, 7.337, 20.857], [7.505, 7.572, 17.395], [5.719, 0.614, 22.241], [7.64, 8.518, 15.611], [2.439, 0.436, 16.615], [5.719, 2.087, 20.85], [5.584, 10.139, 18.631], [7.47, 8.45, 21.14], [7.47, 4.568, 22.613], [5.719, 5.863, 22.245], [0.471, 3.196, 21.142], [3.971, 4.567, 22.617], [0.411, 3.582, 18.963], [7.865, 3.945, 15.672], [2.052, 9.978, 18.457], [7.292, 3.314, 19.043], [5.806, 5.49, 13.921], [3.182, 5.646, 13.92], [3.968, 8.747, 19.0], [0.469, 4.566, 22.613], [9.22, 7.332, 20.847], [7.617, 5.92, 18.678], [7.472, 7.01, 22.667], [6.074, 1.229, 17.546], [7.47, 3.2, 21.139], [2.219, 7.329, 20.854], [0.274, 0.611, 18.512], [3.968, 8.448, 21.144], [9.565, 5.232, 18.64], [7.47, 9.818, 22.615], [0.468, 9.816, 22.611], [7.842, 0.61, 14.368], [2.22, 2.079, 20.852], [8.09, 5.998, 15.438], [4.137, 3.426, 18.783], [3.967, 7.009, 22.672], [3.94, 1.992, 17.129], [9.221, 2.082, 20.852], [0.277, 6.606, 15.008], [5.463, 9.109, 16.922], [2.411, 4.756, 18.403], [3.969, 3.2, 21.142], [6.877, 7.127, 14.126], [0.264, 8.765, 19.109], [3.976, 7.505, 17.362], [2.219, 5.86, 22.245], [5.719, 4.615, 20.658], [3.969, 1.759, 22.668], [3.971, 9.818, 22.617], [6.352, 10.062, 15.143], [7.468, 1.761, 22.666], [9.217, 9.86, 20.657], [7.326, 8.881, 18.912], [5.826, 4.851, 18.508], [9.22, 4.609, 20.656], [0.469, 1.757, 22.671], [0.857, 6.119, 18.725], [2.16, 6.872, 14.982], [9.668, 4.559, 16.696], [9.219, 5.862, 22.239], [5.774, 6.521, 17.056], [0.47, 8.446, 21.139], [2.222, 4.608, 20.661], [0.554, 7.562, 18.061], [7.118, 2.446, 17.716], [9.931, 10.061, 19.254], [9.654, 6.207, 15.947], [1.9, 8.246, 17.467], [3.822, 1.257, 12.617], [8.092, 4.908, 10.99], [4.263, 1.804, 13.923], [3.317, 10.099, 15.584], [9.55, 7.1, 17.381], [4.417, 3.27, 14.283], [0.132, 2.359, 17.209], [5.782, 8.765, 13.867], [8.447, 2.341, 16.8], [2.759, 5.946, 16.641], [3.299, 8.537, 15.403], [4.483, 0.74, 15.218]]}, "structure_after_r2SCAN": {"cell_angstrom": [10.5, 10.5, 28.0], "elements": "O O O O Si O O Si O Si O Si O O O O O Si Si O O Si Si Si O Si O O O Si O O O Si Si O O O Si O Si O O Si O Si O O Si O O O O O Si O O O O O O Si O Si Si O O O Si O O Si O O Hf O O O O O Hf O Hf Hf O O O Hf Hf O Hf Hf O O Hf Hf O O O O O O O O O Hf O O Hf Hf O O O O O O O Hf O O O Hf Hf Hf O Hf Hf O O O Hf O O O Hf O O O Hf O Hf O Hf O Be Be Be Be O O Y Be Be O O Y O O O O O", "tags": "11101010110011101010101001111111010100000111000000000001100111001111000111221212221211212222211111112212122121221211212111211122221221122111212211111111111111111", "positions_angstrom": [[4.438, 4.697, 11.758], [8.24, 8.38, 9.84], [1.648, 2.809, 11.944], [5.884, 2.443, 5.6], [2.629, 1.561, 11.596], [0.564, 1.267, 5.515], [8.343, 3.563, 13.379], [8.22, 1.629, 8.4], [8.48, 5.938, 9.456], [3.568, 5.503, 10.669], [4.979, 0.571, 7.366], [3.121, 4.092, 7.783], [9.796, 1.706, 12.255], [0.682, 9.557, 9.87], [1.566, 8.2, 12.011], [8.508, 2.124, 5.36], [9.672, 9.336, 11.92], [9.2, 8.319, 5.977], [1.594, 8.52, 9.034], [8.0, 7.351, 5.371], [5.72, 0.948, 9.98], [5.835, 0.018, 8.618], [8.853, 8.04, 11.301], [1.862, 1.843, 8.877], [3.276, 1.653, 5.731], [4.36, 7.947, 9.094], [8.23, 1.845, 9.984], [3.28, 4.792, 9.256], [2.172, 5.727, 11.555], [4.802, 5.031, 13.295], [9.976, 4.096, 11.102], [1.257, 7.048, 9.626], [7.012, 6.582, 7.648], [1.047, 6.81, 11.197], [3.934, 6.487, 6.27], [3.114, 8.929, 9.384], [9.583, 1.3, 7.597], [5.411, 6.386, 5.576], [4.66, 1.943, 6.55], [0.157, 7.94, 5.328], [6.974, 6.236, 6.047], [1.704, 0.245, 12.017], [3.006, 1.605, 9.998], [0.162, 2.695, 11.235], [1.915, 0.639, 7.786], [9.534, 1.0, 5.993], [1.792, 3.168, 7.915], [2.84, 7.321, 5.411], [8.152, 7.243, 8.608], [7.395, 0.229, 8.212], [2.162, 9.77, 5.525], [4.149, 7.168, 7.712], [7.429, 4.682, 5.729], [3.195, 5.057, 6.495], [1.643, 8.293, 5.908], [7.089, 1.351, 12.308], [4.411, 6.871, 10.314], [9.048, 9.944, 5.726], [7.467, 2.858, 7.642], [9.965, 6.799, 11.504], [6.534, 3.489, 10.904], [8.453, 1.94, 13.114], [4.41, 3.12, 7.639], [1.981, 0.748, 6.14], [6.761, 1.936, 10.76], [0.511, 1.941, 9.815], [5.612, 8.952, 8.95], [4.007, 1.584, 17.968], [7.337, 3.072, 6.034], [9.196, 7.953, 7.58], [1.437, 8.235, 7.505], [0.738, 9.586, 11.498], [6.392, 4.523, 16.223], [4.314, 6.883, 18.144], [2.484, 1.556, 21.608], [0.732, 7.954, 22.032], [2.541, 4.052, 16.482], [2.488, 10.802, 20.024], [7.654, 7.361, 12.139], [5.985, 10.81, 20.02], [9.483, 1.557, 21.606], [5.985, 8.282, 20.221], [7.765, 8.458, 16.766], [5.984, 1.559, 21.604], [7.749, 9.02, 14.837], [2.537, 1.298, 15.945], [5.984, 3.032, 20.214], [5.842, 10.999, 17.985], [7.736, 9.396, 20.504], [7.735, 5.514, 21.977], [5.984, 6.809, 21.609], [0.736, 4.142, 20.506], [4.236, 5.513, 21.98], [0.671, 4.484, 18.348], [8.051, 4.633, 15.048], [2.272, 10.901, 17.81], [7.612, 4.288, 18.425], [6.399, 5.367, 13.515], [4.116, 6.469, 13.637], [4.266, 9.622, 18.369], [0.734, 5.512, 21.977], [9.485, 8.278, 20.211], [7.814, 6.857, 18.034], [7.738, 7.956, 22.031], [6.311, 2.18, 17.123], [7.735, 4.146, 20.503], [2.484, 8.275, 20.218], [0.507, 1.521, 17.932], [4.233, 9.394, 20.508], [9.784, 6.09, 17.987], [7.735, 10.764, 21.979], [0.733, 10.761, 21.974], [8.227, 1.115, 14.462], [2.485, 3.025, 20.216], [8.396, 6.604, 14.751], [4.405, 4.334, 18.186], [4.232, 7.955, 22.036], [4.27, 2.962, 16.533], [9.486, 3.028, 20.216], [0.688, 7.177, 14.47], [5.821, 9.871, 16.298], [2.634, 5.667, 17.768], [4.234, 4.145, 20.506], [6.688, 7.492, 13.875], [0.466, 9.648, 18.459], [4.192, 8.369, 16.73], [2.484, 6.805, 21.609], [5.984, 5.56, 20.022], [4.234, 2.705, 22.032], [4.236, 10.763, 21.981], [6.482, 10.568, 14.369], [7.733, 2.706, 22.029], [9.482, 10.805, 20.021], [7.626, 9.802, 18.27], [6.078, 5.736, 17.864], [9.485, 5.555, 20.02], [0.734, 2.703, 22.035], [1.07, 7.003, 18.096], [2.514, 7.612, 14.195], [9.924, 5.333, 16.104], [9.484, 6.808, 21.603], [6.026, 7.315, 16.183], [0.735, 9.391, 20.503], [2.487, 5.554, 20.025], [0.799, 8.438, 17.431], [7.403, 3.308, 17.191], [10.147, 10.95, 18.604], [9.927, 6.885, 15.3], [2.194, 9.113, 16.947], [3.944, 1.582, 12.458], [8.071, 4.958, 11.249], [4.393, 2.284, 13.672], [3.435, 10.883, 15.036], [9.778, 7.938, 16.689], [4.418, 3.727, 14.212], [0.42, 3.207, 16.579], [5.781, 9.15, 13.27], [8.696, 3.16, 16.285], [2.987, 6.818, 16.019], [3.428, 9.326, 14.791], [4.778, 1.306, 14.843]]}, "run_times": ["melt and quench of 2 cells with the learned potential PET-MAD, 64 runs (161 atoms): 2,073 to 7,025 s each on 4 vCPUs (AMD EPYC, Intel Xeon).", "r²SCAN relaxation, 128 runs (161 atoms): 112 to 794 s each on 16 vCPUs (AMD EPYC, Intel Xeon).", "HSE06 single point, 4 runs (161 atoms): 350 to 705 s each on 16 vCPUs (AMD EPYC, Intel Xeon)."]}